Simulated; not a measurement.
{"fragment": "SiCl3CH2CHCH2", "formula": "SiC3H5Cl3", "face": "PtSi(011)", "about": "Part of a network of reactions for the thermal atomic layer deposition of PtSi on itself. The slab was cut from the crystal at rev-vdW-DF2's lattice (a = 5.657, b = 3.626, c = 5.967 Å), and is 8.2 Å thick, with its lowest 50% of atoms held and Si outermost. In rev-vdW-DF2 it had the lowest surface energy of 37 endings of 9 low-index faces that aren't polar, each in its smallest cell, at chemical potentials midway between those of the film's equilibria with its two neighbouring solids. In rev-vdW-DF2's tests of this slab with Cl, CO and an adatom, a finer k-mesh than the energies' moved an energy of adsorption by up to 0.02 eV (1.4%), and more held layers by 0.11 eV (9.7%), where the percentages are of those energies' mean size.", "method": "Plane-wave PAW DFT. rev-vdW-DF2 made the structures and vibrations, from starts that learned potentials proposed, and r²SCAN+rVV10, optB88-vdW and RPBE are single points on those structures. optB88-vdW is close kin to rev-vdW-DF2, so their agreement shows little, and RPBE has no dispersion, so it binds large fragments too weakly. A star marks what is adsorbed. Each fragment is alone in its cell on a clean face, where a film that grows is crowded and rough. Energies are electronic, with no zero-point energy unless they say so. The slab is Pt48Si48, with its lowest 48 atoms held, in a cell of 1.58 nm² by 27.5 Å, with a dipole correction. Its k-mesh is 2×2 shifted for structures and 2×2 shifted for energies, which are extrapolated from a Gaussian smearing of 0.2 eV. Each energy had a search for lower electronic states. rev-vdW-DF2's also tested for a magnet, and the other methods have spin only where it found one. Free molecules and solids were relaxed in rev-vdW-DF2 too, in cells and meshes of their own, and each method has one cutoff for them and the slab. Atoms count as bonded within 1.22 times the sum of their covalent radii plus 0.1 Å, and hollows of different stacking aren't told apart. Wavenumbers are with the slab held still, so by the reduced mass the stretch of a bond to one of its atoms is too low, by up to about half where that atom is much the lighter.", "search": "The learned potential PET-MAD relaxed 112 starts, which were made by bringing the free molecule down onto the face, so a form that lies behind a barrier isn't among them. It then tried 96 changes to the lowest. Another learned potential relaxed 144 more starts. DFT relaxed 5 of the proposed structures.", "known_errors": ["Against 9 binding energies of H, O and small molecules on Ru, Rh and Ir, derived from measurements, the mean absolute error was 0.33 eV (29% of the mean size) in rev-vdW-DF2, 0.49 (43%) in r²SCAN+rVV10, 0.33 (29%) in optB88-vdW and 0.29 (25%) in RPBE. In rev-vdW-DF2, all of them were too strong. RPBE's error is mostly that of NH₃ and two alkanes, which it binds too weakly or not at all. In rev-vdW-DF2, 7 differences between them of over 0.2 eV (0.61 on average) were 25% off, and 100% had the right sign. So rev-vdW-DF2 missed our pass mark (0.2 eV and 25%, with differences under 50% off and 85% right in sign). Trends between faces are barely tested. No measured case had a halogen, a precursor or a large ligand, or was on Mo or a compound.", "A random 75 early fragments were searched again, about three times as hard and from another seed. In rev-vdW-DF2 that found a state over 0.1 eV lower (3% of a mean formation energy) in 6 of them, by at most 0.8 eV. The larger ones among them had had about 50 to 65 starts on PET-MAD, where later ones have 112."], "adsorption_energy_eV": {"reaction": "SiCl3CH2CHCH2(g) → SiCl3CH2CHCH2*", "rev-vdW-DF2": -1.79, "r²SCAN+rVV10": -2.12, "optB88-vdW": -1.84, "RPBE": -0.74, "range": "1.38 eV, 85% of their mean size (0.33 eV without RPBE)", "signs": "agree"}, "formation_energy_eV": {"reaction": "3 CH4(g) + SiH4(g) + 3 HCl(g) → SiCl3CH2CHCH2* + 7 H2(g)", "rev-vdW-DF2": -1.36, "r²SCAN+rVV10": -1.46, "optB88-vdW": -1.53, "RPBE": 0.39, "range": "1.92 eV, 162% of their mean size (0.17 eV without RPBE)", "signs": "differ, but only by RPBE's"}, "desorption": {"about": "Whole, by detailed balance with an ideal gas, assuming that every collision sticks with no barrier, on 15 sites a nm². It may react sooner. The adsorbate's atoms vibrate harmonically on a rigid slab, with imaginary modes and those under 50 cm⁻¹ raised to that, which understates the entropy of what is loosely bound.", "°C": [200, 300, 400], "rev-vdW-DF2_zero_point_change_on_adsorbing_eV": 0.04, "free_energy_of_adsorption_at_10_Pa_eV": {"rev-vdW-DF2": [-0.26, 0.05, 0.36], "r²SCAN+rVV10": [-0.59, -0.28, 0.03], "optB88-vdW": [-0.31, 0.0, 0.31]}, "log10_rate_constant_per_s": {"rev-vdW-DF2": [1.0, 4.2, 6.4], "r²SCAN+rVV10": [-2.5, 1.3, 3.9], "optB88-vdW": [0.5, 3.8, 6.0], "range": [3.5, 2.9, 2.5]}, "unbound_at_this_structure_or_too_weakly_bound_for_a_rate_in": ["RPBE"]}, "in_rev-vdW-DF2": {"bonded": "C to 1 Si (×2)", "bonds_to_the_slab_Å": {"C1–Si(s)": [1.94], "C4–Si(s)": [1.97]}, "own_bonds_Å": {"C1–C4": 1.57, "C4–C6": 1.54, "C6–Si9": 1.86, "Si9–Cl10": 2.05, "Si9–Cl11": 2.06, "Si9–Cl12": 2.06}, "bader_charge_e": -1.15, "bader_charges_e": {"C1": -0.63, "C4": -0.54, "C6": -0.71, "Si9": 2.8, "Cl10": -0.73, "Cl11": -0.74, "Cl12": -0.74}, "work_function_eV": {"clean": 5.07, "with_it": 5.03}, "largest_move_of_a_slab_atom_Å": 0.24, "wavenumbers_cm-1": "15 20 27 70 76 93 156 167 212 222 253 258 394 434 495 544 567 601 683 703 755 839 1001 1020 1084 1118 1183 1203 1276 1369 1382 2874 2932 2942 2954 2988", "poses_and_their_eV_above_it_on_the_structures_mesh": [["C to 1 Si (×2)", 0.0], ["C to 1 Si (×2)", 0.02]], "structure_Å": "C1 0.00 0.00 1.71; H2 -1.00 0.40 1.95; H3 0.69 0.39 2.47; C4 -0.04 -1.57 1.75; H5 -0.81 -1.86 2.48; C6 1.28 -2.26 2.12; H7 2.00 -2.21 1.27; H8 1.11 -3.33 2.29; Si9 2.29 -1.65 3.57; Cl10 1.12 -1.21 5.20; Cl11 3.64 -3.12 4.07; Cl12 3.37 0.03 3.06; Si(s) 0.49 0.72 -0.03; Si(s) -0.63 -2.25 -0.01"}, "run_times": ["a search for a fragment's poses with the learned potential PET-MAD (108 atoms): 1,426 s on 16 vCPUs (Intel Xeon).", "relaxations with a learned potential, and not DFT (108 atoms): 28 s on one shared H100.", "rev-vdW-DF2 relaxation of a slab, 6 runs (96 to 108 atoms): 43 to 783 s each on 16 vCPUs (AMD EPYC, Intel Xeon).", "rev-vdW-DF2 single point on a slab, with a search for lower electronic states, 3 runs (96 to 108 atoms): 36 to 480 s each on 16 vCPUs (AMD EPYC, Intel Xeon).", "r²SCAN+rVV10 single point on a slab, with a search for lower electronic states, 2 runs (96 to 108 atoms): 139 to 190 s each on 16 vCPUs (AMD EPYC).", "optB88-vdW single point on a slab, with a search for lower electronic states, 2 runs (96 to 108 atoms): 39 to 74 s each on 16 vCPUs (AMD EPYC).", "RPBE single point on a slab, with a search for lower electronic states, 2 runs (96 to 108 atoms): 25 to 38 s each on 16 vCPUs (AMD EPYC).", "rev-vdW-DF2 force constants of an adsorbate by finite differences in the DFT code, 2 runs (108 atoms): 2,353 to 3,299 s each on 16 vCPUs (Intel Xeon)."]}